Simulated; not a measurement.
{"fragment": "RhH(PF3)4", "formula": "RhP4HF12", "covered_by": "O*, 12 in the cell, or 7.6 a nm²", "face": "Rh(111)", "about": "Part of a network of reactions for the thermal atomic layer deposition of Rh on itself. The slab was cut from the crystal at rev-vdW-DF2's lattice (a = 3.811 Å), and is 6.6 Å thick, with its lowest 50% of atoms held. In rev-vdW-DF2's tests of this slab with Cl, CO and an adatom, a finer k-mesh than the energies' moved an energy of adsorption by up to 0.01 eV (0.6%), a wider cell (where the site was the same) by 0.04 eV (2.1%), and more held layers by 0.06 eV (3.0%), where the percentages are of those energies' mean size. The clean slab has no moment in rev-vdW-DF2, but r²SCAN+rVV10 has a magnetic state that is 3 meV an atom lower, which isn't used.", "method": "Plane-wave PAW DFT in our DFT code. rev-vdW-DF2 made the structures and vibrations, from starts that learned potentials proposed, and r²SCAN+rVV10, optB88-vdW and RPBE are single points on those structures. optB88-vdW is close kin to rev-vdW-DF2, so their agreement shows little. RPBE has no dispersion, so it binds large fragments too weakly, to the slab and to each other. A star marks what is adsorbed. Energies are electronic, with no zero-point energy unless they say so. PET-MAD ran with D3 dispersion. The slab is Rh100, with its lowest 50 atoms held, in a cell of 1.57 nm² by 27.5 Å, with a dipole correction. Its k-mesh is 2×2 shifted for structures and 3×3 for energies, which are extrapolated from a Gaussian smearing of 0.2 eV. Each energy had a search for lower electronic states. rev-vdW-DF2's also tested for a magnet, and the other methods have spin only where it found one. In a bond or a structure the slab's atoms are marked (s) and the layer's (l), and z is from the slab's highest atom under the layer alone. Atoms count as bonded within 1.22 times the sum of their covalent radii plus 0.1 Å, and hollows of different stacking aren't told apart. Wavenumbers are with the slab held still, so by the reduced mass the stretch of a bond to one of its atoms is too low, by up to about half where that atom is much the lighter. The layer is held still too, so the stretch of a heavy atom's bond to one of its light atoms can be several times too low. The layer's copies are spectators, and whatever the equation names is added to them. Every structure has that same count, which stay whole on the slab but are arranged anew, and its energy is taken against the layer alone, as its own search arranged it, which needn't be the lowest way. What is added can squeeze the spectators into the rest of a small cell, which can cost more than on a wide face at this coverage. Only a metal atom that is added, bare or in a complex, may bond to spectators, and not if one of its ligands is their like. Any other bond to one counts as another species, and so as another step. Whether such a layer would form, or last at a process's temperature, isn't tested here.", "the_layer_alone_in_rev-vdW-DF2": {"copies_by_their_bonds": {"O to 3 Rh": 12}}, "known_errors": ["Against 9 binding energies of H, O and small molecules on Ru, Rh and Ir, derived from measurements, the mean absolute error was 0.33 eV (29% of the mean size) in rev-vdW-DF2, 0.49 (43%) in r²SCAN+rVV10, 0.33 (29%) in optB88-vdW and 0.29 (25%) in RPBE. In rev-vdW-DF2, all of them were too strong. RPBE's error is mostly that of NH₃ and two alkanes, which it binds too weakly or not at all. In rev-vdW-DF2, 7 differences between them of over 0.2 eV (0.61 on average) were 25% off, and 100% had the right sign. So rev-vdW-DF2 missed our pass mark (0.2 eV and 25%, with differences under 50% off and 85% right in sign). Trends between faces are barely tested. No measured case had a halogen, a precursor or a large ligand, or was on Mo or a compound.", "In all 26 whole reactions that were checked against tabulated enthalpies (of metal halides, carbonyls and RuO₄), all four methods put the way from the gaseous precursor to the film too far uphill, by a mean 1.6 to 1.9 eV a molecule (47% to 57% of the mean size). Their spread doesn't show this error, and how it's shared among the steps is unknown.", "That check is of clean faces. Among spectators only two values were checked, water's binding among O on Ru and CO's barrier to burning among O on Rh (with 0.44 of a layer, against the measured 0.5), and the mean absolute error was 0.18 eV (20% of the mean size) in rev-vdW-DF2, 0.33 (37%) in r²SCAN+rVV10, 0.18 (21%) in optB88-vdW and 0.27 (30%) in RPBE. These are too few for a pass.", "A lower arrangement may exist. A fragment that is no step's reactant has seldom had such a start.", "Of 161 random states and tops on covered faces, a search twice as long from another seed found one lower by over 0.1 eV for 29 (18%), by 1.12 eV at most, and only a higher one for 25. It found one for 1 of the 2 that had none.", "In 14 random cases with no spin in the narrower cells, VASP's r²SCAN+rVV10 gave the saddles' heights over their two ends within 0.008 eV of this program's on average (1.0% of their mean size), and 0.04 eV at worst."], "search": "The learned potential PET-MAD relaxed 56 starts, and then 56 changes to the lowest. The starts brought the free molecule down onto the layer or into a hole in it, or took its poses from the clean face, so a lower form may lie behind a barrier. Some were set aside, as it broke up (17 starts). Another learned potential relaxed the lowest again. DFT relaxed 5 of the proposed structures.", "reaction": "RhH(PF3)4(g) → RhH(PF3)4*", "its_energy_eV": {"covered": {"rev-vdW-DF2": -0.65, "r²SCAN+rVV10": -0.87, "optB88-vdW": -0.92, "RPBE": 0.35, "range": "1.27 eV, 182% of their mean size (0.27 eV without RPBE)", "signs": "differ, but only by RPBE's"}}, "in_rev-vdW-DF2": {"bonded": "it lies clear of the slab", "bonded_on_the_clean_face": "Rh to 3 Rh; P to 1 Rh (×3); H to 3 Rh", "bonds_to_the_slab_Å": "none, and the nearest contact is 3.33 Å", "own_bonds_Å": {"Rh1–P3": 2.23, "F2–P3": 1.58, "P3–F4": 1.58, "P3–F5": 1.58, "Rh1–P7": 2.23, "F6–P7": 1.58, "P7–F8": 1.58, "P7–F9": 1.58, "Rh1–P11": 2.25, "F10–P11": 1.57, "P11–F12": 1.57, "P11–F13": 1.57, "Rh1–P15": 2.23, "F14–P15": 1.58, "P15–F16": 1.58, "P15–F17": 1.58, "Rh1–H18": 1.6}, "bader_charge_e": -0.02, "bader_charges_e": {"Rh1": -0.14, "F2": -0.8, "P3": 2.41, "F4": -0.8, "F5": -0.79, "F6": -0.79, "P7": 2.42, "F8": -0.79, "F9": -0.8, "F10": -0.79, "P11": 2.43, "F12": -0.79, "F13": -0.79, "F14": -0.8, "P15": 2.42, "F16": -0.79, "F17": -0.8}, "work_function_eV": {"the_layer_alone": 6.37, "with_it": 6.27}, "wavenumbers_cm-1": "4 8 11 18 22 28 30 34 37 44 44 51 56 57 67 154 157 158 189 191 193 200 206 208 252 256 279 334 340 343 344 347 360 361 364 472 472 482 498 616 644 786 788 805 810 814 819 822 825 844 855 857 887 2015", "to_the_nearest_spectators_Å": ["H18–O(l) 2.28", "F8–O(l) 3.03", "F2–O(l) 3.05"], "structure_Å": "Rh1 0.00 0.00 4.64; F2 -2.20 2.16 3.43; P3 -2.04 0.79 4.21; F4 -2.98 -0.07 3.28; F5 -3.07 1.08 5.37; F6 0.77 -3.09 5.59; P7 0.31 -2.19 4.38; F8 -0.88 -3.10 3.88; F9 1.38 -2.68 3.32; F10 -0.21 1.50 7.59; P11 -0.02 0.10 6.89; F12 1.24 -0.39 7.69; F13 -1.13 -0.70 7.67; F14 1.65 2.63 3.44; P15 1.79 1.28 4.25; F16 2.65 1.83 5.46; F17 2.98 0.67 3.39; H18 0.00 -0.06 3.04; O(l) 0.96 0.73 1.13; O(l) -1.85 -3.96 1.14; O(l) -0.41 3.10 1.15"}, "notes": ["RhH(PF3)4* is bound differently on the clean face (Rh to 3 Rh; P to 1 Rh (×3); H to 3 Rh), so the two faces' values are of unlike states."], "doubts": ["Some of these results are doubtful; see the notes after them."], "notes_on_the_results": {"doubts": ["In rev-vdW-DF2 1 of 5 starts of RhH(PF3)4* didn't stay as they were. The lowest of those became RhH(PF3)3* + PF3*, 0.12 eV below the given state, which may be short-lived.", "On PET-MAD 17 of 56 starts of RhH(PF3)4* broke up, so it may split where it reaches the slab, as most of those starts put it in a ready hole in the layer. Its state is only the lowest that stayed whole."]}, "run_times": ["a search for a fragment's layers with the learned potential PET-MAD (133 atoms): 1,316 s on 16 vCPUs (AMD EPYC).", "anneals by molecular dynamics, and relaxations with a learned potential, and not DFT (112 atoms): 91 s on one shared H100.", "relaxations with a learned potential, and not DFT, 2 runs (112 to 130 atoms): 1 to 6 s each on one shared H100.", "rev-vdW-DF2 relaxation of a slab in our DFT code, 9 runs (112 to 130 atoms): 83 to 948 s each on 16 vCPUs (AMD EPYC, Intel Xeon).", "rev-vdW-DF2 single point on a slab in our DFT code, with a search for lower electronic states, 5 runs (112 to 130 atoms): 72 to 1,074 s each on 16 vCPUs (AMD EPYC).", "a search for a fragment's poses with the learned potential PET-MAD (118 atoms): 1,886 s on 16 vCPUs (AMD EPYC).", "a search for a fragment's poses among spectators with the learned potential PET-MAD (130 atoms): 1,528 s on 16 vCPUs (Intel Xeon).", "r²SCAN+rVV10 single point on a slab in our DFT code, with a search for lower electronic states, 3 runs (112 to 130 atoms): 408 to 1,570 s each on 16 vCPUs (AMD EPYC, Intel Xeon).", "optB88-vdW single point on a slab in our DFT code, with a search for lower electronic states, 3 runs (112 to 130 atoms): 104 to 215 s each on 16 vCPUs (AMD EPYC).", "RPBE single point on a slab in our DFT code, with a search for lower electronic states, 3 runs (112 to 130 atoms): 100 to 439 s each on 16 vCPUs (AMD EPYC, Intel Xeon).", "rev-vdW-DF2 force constants of an adsorbate by finite differences in our DFT code, 3 runs (130 atoms): 1,370 to 5,368 s each on 16 vCPUs (AMD EPYC, Intel Xeon).", "rev-vdW-DF2 relaxation with a molecule's height held in our DFT code, with the learned potential PET-MAD choosing the steps, 2 runs (130 atoms): 892 to 977 s each on 16 vCPUs (AMD EPYC, Intel Xeon)."]}